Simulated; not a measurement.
{"formula": "CaYPS", "space_group": "R3m", "property": "band gap", "method": {"name": "HSE06, without phonons or spin–orbit coupling, but for the values that name the coupling", "program": "dft", "known_error": "In our tests on 150 semiconductors to which it gave 1 to 4 eV, HSE06 missed the measured gap by 0.3 eV on average, and was up to about 1 eV too narrow in ionic ones."}, "notes": ["Coordinates of k are in the reciprocal axes of the conventional cell."], "values": {"band_gap_eV": 1.24, "gap_type": "indirect", "valence_top_at": "Γ", "conduction_bottom_at": "zone-boundary point k = (0, 0.5, 1)", "least_direct_gap_eV": 1.98, "least_direct_gap_at": "zone-boundary point k = (0, 0.5, 1)", "band_gap_with_spin_orbit_eV": 1.22}, "structure": {"cell": {"a": 4.033, "c": 19.886}, "sites": [["Ca", "3a", 0, 0, 0], ["Y", "3a", 0, 0, 0.4943], ["P", "3a", 0, 0, 0.7523], ["S", "3a", 0, 0, 0.2453]], "relaxed_in": "r²SCAN", "starting_structure": "a calculated one from the Alexandria database"}, "ground_state": {"method": "r²SCAN", "program": "dft", "energy_above_hull_meV_per_atom": 84, "band_gap_eV": 0.89, "magnetic_order": "none"}, "notes_on_the_results": {"notes": ["The gap with spin–orbit coupling is HSE06's, less the 0.02 eV that the coupling takes from the gap in r²SCAN on this structure."]}, "run_times": {"this_property": ["HSE06 single point with band energies (4 atoms, 196 k-points, bands at 1 k-point): 10 s on 16 vCPUs (AMD EPYC).", "r²SCAN+SOC single point with band energies (4 atoms, 196 k-points, with a search for the band edges over many further k-points): 9 s on 16 vCPUs (AMD EPYC).", "Together these used 5.1 vCPU-minutes.", "Of these, the runs added for a study of the band edges with spin–orbit coupling (methods run: r²SCAN+SOC) used 2.4 vCPU-minutes.", "A calculation may also rest on runs that weren't added for it."]}}